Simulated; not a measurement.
{"formula": "Sr2RuIrSi2", "space_group": "P-4m2", "property": "Mössbauer parameters", "of": {"nucleus": "193Ir"}, "method": {"name": "r²SCAN", "program": "dft", "known_error": "These runs use the DFT code's usual PAW data, as the ground state did."}, "notes": ["The hyperfine field rests on the calculated magnetic order, leaves out its orbital and dipolar parts, which can be as large, and isn't given as a value. It has hardly been tested at this nucleus, and may be several times off.", "Spin–orbit coupling is left out, which can move the gradients at and beside Ir. In our tests it moved some heavy elements' by next to nothing, and Bi's in Bi₂Se₃ by over half.", "The gradients are those of the magnetic state, whose order, uneven filling of the orbitals or slight distortion can give a site a gradient or an asymmetry that the structure's symmetry forbids."], "caution": "The crystal's structure or ground state is in some doubt; see the notes after the results.", "structure": {"cell": {"a": 4.181, "c": 8.487}, "sites": [["Sr", "2g", 0, 0.5, 0.3002], ["Ru", "1a", 0, 0, 0], ["Ir", "1b", 0.5, 0.5, 0], ["Si", "2g", 0, 0.5, 0.8665]], "relaxed_in": "r²SCAN", "starting_structure": "a calculated one from the Open Quantum Materials Database"}, "values": {"sites": {"Ir": {"isomer_shift_mm_per_s": 0.14, "quadrupole_splitting_mm_per_s": 3.3, "Vzz_1e21_V_per_m2": 21.4, "asymmetry": 0, "Vzz_axis": "along c", "contact_hyperfine_field_T": null}}}, "ground_state": {"method": "r²SCAN", "program": "dft", "energy_above_hull_meV_per_atom": 0, "magnetic_order": "ferromagnetic", "kind_of_order_is_decided_in_this_method": false}, "notes_on_the_results": {"notes": ["The parameters are for atoms at rest. Velocities are for the γ ray of 73 keV. The splitting has the sign of eQVzz, for the ground level's tabulated quadrupole moment Q of +751 mb (Stone, IAEA, INDC(NDS)-0833, 2021).", "At Ir the calculation gives a contact hyperfine field of −8.7 T, counted as positive along the crystal's net spin moment.", "By Löwdin's projections in the DFT code, Ir's d orbitals hold 8.12 electrons, and dxy + dx²−y² − (dxz + dyz)/2 − dz² is −0.21, with z along the axis of Vzz. These counts move charge from anions to cations, so they compare only between sites with like neighbours, and to about 0.03 electron. A positive imbalance makes Vzz more positive, but uneven p orbitals, which aren't counted, often outweigh it.", "The isomer shift is against Ir metal, from the density at the nucleus by a straight line that is fitted to the measured shifts of 7 sites. So few sites make the known error itself unsure, and five of them are complex ions, which we calculated in salts of our own choice.", "The remaining notes are on the crystal's structure and ground state.", "The magnetic order is undecided, since no order with opposed spins was tried. DFT often gives a metal weak moments that the real one lacks, so this one's may not be real."]}, "run_times": {"this_property": ["r²SCAN single point with electric field gradients (6 atoms, 2,700 k-points, spin-polarised): 2.5 min on 4 vCPUs (Intel Xeon).", "r²SCAN single point with electric field gradients on a coarser k-mesh as a check (6 atoms, 1,210 k-points, spin-polarised): 2.6 min on 4 vCPUs (Intel Xeon).", "r²SCAN single point (6 atoms, 576 k-points, spin-polarised): 61 s on 4 vCPUs (AMD EPYC).", "Together these used 25 vCPU-minutes."]}}